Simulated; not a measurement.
{"formula": "SrCuF4", "space_group": "I4_1/a", "property": "electric field gradients and quadrupole couplings", "method": {"name": "r²SCAN+U (U = 3 eV on Cu)", "program": "dft", "known_error": "In our tests on 74 crystals, none a known magnet or with a U, 83 quadrupole couplings lay typically 10% from the measured ones, but small ones can be far off, and in four salts with nearly degenerate d orbitals Fe's Mössbauer splittings were mostly 1.6 to 3 times too large."}, "notes": ["The gradients are for atoms at rest. Vzz is the tensor's principal value of largest size. A coupling is the size of eQVzz/h, for the isotope's tabulated quadrupole moment Q (Stone, IAEA, INDC(NDS)-0833, 2021).", "The gradients are those of the magnetic state, whose order, uneven filling of the orbitals or slight distortion can give a site a gradient or an asymmetry that the structure's symmetry forbids. Where it makes a site's atoms differ, the largest is given. An NQR line leaves out the hyperfine field of that order, which would split it.", "The remaining notes are on the crystal's structure and ground state.", "In our tests on five chlorides and bromides, the gap in r²SCAN with a U was up to 1.5 eV too narrow. We have tested no fluoride, whose gap may be several eV too narrow.", "r²SCAN+U can choose the wrong magnetic order, or give one to a crystal that really has none."], "caution": "The crystal's structure or ground state is in some doubt; see the notes after the results.", "structure": {"origin_choice": 2, "cell": {"a": 5.634, "c": 10.885}, "sites": [["Sr", "4a", 0, 0.25, 0.125], ["Cu", "4b", 0, 0.25, 0.625], ["F", "16f", 0.1374, 0.0357, 0.3175]], "relaxed_in": "r²SCAN+U (U = 3 eV on Cu)", "starting_structure": "a calculated one from the Alexandria database"}, "values": {"sites": {"Sr": {"Vzz_1e21_V_per_m2": 0.38, "asymmetry": 0.0, "isotope": "87Sr", "quadrupole_coupling_size_MHz": 2.8, "highest_NQR_line_MHz": 0.466}, "Cu": {"Vzz_1e21_V_per_m2": -21.3, "asymmetry": 0.0, "Vzz_axis": "along c", "isotope": "63Cu", "quadrupole_coupling_size_MHz": 113, "highest_NQR_line_MHz": 56.6}, "F": {"Vzz_1e21_V_per_m2": 8.9, "asymmetry": 0.25}}}, "ground_state": {"method": "r²SCAN+U", "program": "dft", "energy_above_hull_meV_per_atom": 69, "magnetic_order": "antiferromagnetic", "kind_of_order_is_decided_in_this_method": false}, "notes_on_the_results": {"notes": ["By Löwdin's projections, Cu's d orbitals hold 9.15 electrons, and dxy + dx²−y² − (dxz + dyz)/2 − dz² is −0.78, with z along the axis of Vzz. These counts move charge from anions to cations, so they compare only between sites with like neighbours, and to about 0.03 electron. A positive imbalance makes Vzz more positive, but uneven p orbitals, which aren't counted, often outweigh it.", "The remaining notes are on the crystal's structure and ground state.", "The crystal lies 69 meV per atom above another structure of this formula, a measured one (COD 1534089) in space group I4/mcm.", "The magnetic order is undecided, since the lowest states are too close to rank with confidence.", "The gap depends on the order: in r²SCAN+U and on the same k-points, another state, with a net moment of 1.0 μB per formula unit, has a gap that is 0.08 eV narrower.", "The electrons with a U may settle in several states, and this is the lowest that a search found in this cell."]}, "run_times": {"this_property": ["r²SCAN+U single point with electric field gradients (12 atoms, 245 k-points, spin-polarised): 81 s on 4 vCPUs (Intel Xeon).", "r²SCAN+U single point (12 atoms, 245 k-points, spin-polarised): 84 s on 4 vCPUs (Intel Xeon).", "Together these used 11 vCPU-minutes."]}}